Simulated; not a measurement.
{"formula": "TiC", "space_group": "Fm-3m", "property": "the elastic constants, and the bulk, shear and Young's moduli", "method": {"name": "small strains, starting from the crystal as relaxed in revTPSS", "program": "VASP 6.6.1", "run_in": "revTPSS", "as_run": ["VASP strained the relaxed crystal, in revTPSS."], "in_general": "The cell is strained slightly along each independent direction, its atoms are relaxed, and the elastic constants are read from the stresses, in the ground state's own method and magnetic order. The moduli are Hill's means for a dense polycrystal at 0 K. They say how a perfect crystal gives at first, and nothing of when it yields or breaks. Our DFT code, VASP or ABINIT gives the forces and stresses, and our own scripts fit the constants to them. Outside our DFT code they also relax the atoms, and they correct VASP's stress for its cutoff."}, "notes": ["VASP strained the relaxed crystal, in revTPSS."], "values": {"bulk_modulus_in_GPa": 259, "shear_modulus_in_GPa": 190, "Young's_modulus_in_GPa": 458}, "structure": {"cell": {"a": 4.318}, "sites": [["Ti", "4a", 0, 0, 0], ["C", "4b", 0.5, 0.5, 0.5]], "relaxed_in": "revTPSS", "starting_structure": "a measured one from the Crystallography Open Database"}, "notes_on_the_results": {"notes": ["Elastic constants in GPa (atoms relaxed under strains of about 2%): C₁₁ = 552, C₁₂ = 113, C₄₄ = 173.", "A polycrystal, by Hill's mean: bulk modulus 259 GPa, shear modulus 190 GPa, Young's modulus 458 GPa, Poisson's ratio 0.21."]}, "run_times": {"this_calculation": ["The learned potential PET-OMat, finite-difference Hessian to precondition DFT's relaxation, 2 runs (2 atoms): 1 s each on 4 vCPUs (AMD EPYC).", "VASP, revTPSS relaxation in a fixed cell for the elastic constants, 2 runs (2 atoms, 27×27×27 k-mesh, 1 step): 2.4 to 3.1 min each on 16 vCPUs.", "Together these used 88 vCPU-minutes."]}}